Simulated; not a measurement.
{"formula": "La3Fe2", "space_group": "C2/m", "property": "altermagnetism and spin splitting", "method": {"name": "r²SCAN", "program": "dft", "known_error": "Its classing of a given order agreed with a second analysis for all 137 antiferromagnets in our tests, so it is as sure as the calculated order and structure."}, "notes": ["These values belong to the calculated collinear order, which may well not be the real one, and another order would have others.", "The remaining notes are on the crystal's structure and ground state.", "r²SCAN puts the magnetic metals Cr, Fe and Co too low in energy beside many of their compounds, so one that has been made can seem unstable, most of all where that element is among its competing phases.", "r²SCAN can give a metal moments that are too large, or that the real one lacks, and can choose the wrong order."], "structure": {"cell": {"a": 14.143, "b": 4.064, "c": 10.519, "beta": 112.18}, "sites": [["La", "4i", 0.1128, 0, 0.172], ["La", "4i", 0.3659, 0, 0.1284], ["La", "4i", 0.3644, 0, 0.501], ["Fe", "4i", 0.0388, 0, 0.6296], ["Fe", "4i", 0.2207, 0, 0.7334]], "relaxed_in": "r²SCAN", "starting_structure": "a guess, made by putting other elements into a known structure and scaling its cell"}, "values": {"is_altermagnet": false, "largest_spin_moment_within_a_sphere_μB": 2.73}, "ground_state": {"method": "r²SCAN", "program": "dft", "energy_above_hull_meV_per_atom": 214, "magnetic_order": "antiferromagnetic"}, "notes_on_the_results": {"notes": ["In the calculated order, spins are parallel out to 4.78 Å, and opposed in all of the Fe1–Fe2 pairs at 5.41 Å and in all of the Fe2–Fe2 pairs at 5.66 Å. An element's sites are numbered as they come in the structure. The real crystal's pattern can be another.", "It isn't an altermagnet, since a translation takes one spin's atoms to the other's, which makes the two spins' bands the same at every k-point. None of the orders that were searched is one."]}}